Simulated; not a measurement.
{"formula": "Ti2Ni2IrPdAl2", "space_group": "P-4m2", "property": "plasma frequency and Fermi velocity", "method": {"name": "r²SCAN", "program": "The DFT code and BoltzTraP2 26.3.1", "known_error": "In our tests on 28 metals, its plasma frequencies missed the measured ones by 13% in the median and were mostly too high, most of all in the magnets Fe and FeSn, at 1.7 and 2.6 times the measured."}, "notes": ["BoltzTraP2 interpolated the bands from 5336 irreducible k-points. The sums over the Fermi surface are at 300 K, without spin–orbit coupling. The plasma frequency is Drude's, unscreened. All electrons are taken to have one mean free path λ, which isn't calculated. Correlations that make electrons heavier are left out.", "These are the figures of the magnetic order that is given, and can change much with that order."], "caution": "The crystal's structure or ground state is in some doubt; see the notes after the results.", "structure": {"cell": {"a": 4.237, "c": 6.091}, "sites": [["Ti", "2g", 0, 0.5, 0.245], ["Ni", "1a", 0, 0, 0], ["Ni", "1c", 0.5, 0.5, 0.5], ["Ir", "1b", 0.5, 0.5, 0], ["Pd", "1d", 0, 0, 0.5], ["Al", "2g", 0, 0.5, 0.7485]], "relaxed_in": "r²SCAN", "starting_structure": "a calculated one from the Open Quantum Materials Database"}, "values": {"plasma_frequency_eV": 1.87, "rms_fermi_velocity_1e5_m_per_s": 1.69, "resistivity_times_mean_free_path_1e-16_ohm_m2": 25.9, "lowest_plasma_frequency_eV": 1.78, "highest_plasma_frequency_eV": 2.04, "resistivity_times_mean_free_path_along_best_axis_1e-16_ohm_m2": 22.6, "resistivity_times_mean_free_path_along_worst_axis_1e-16_ohm_m2": 28.0}, "ground_state": {"method": "r²SCAN", "program": "dft", "energy_above_hull_meV_per_atom": 29, "magnetic_order": "antiferromagnetic"}, "notes_on_the_results": {"notes": ["The plasma frequency is 1.78 eV in the ab plane and 2.04 along c, with a root mean square of 1.87. On their own k-mesh, these sums have 0.64 states per eV and atom at the Fermi level.", "The resistivity times λ is 28.0 × 10⁻¹⁶ Ω m² in the ab plane and 22.6 along c, with a harmonic mean of 25.9.", "The remaining notes are on the crystal's structure and ground state.", "Only some starts reach its moments, and DFT often gives such a metal moments that the real one lacks, so this one's may not be real."]}, "run_times": {"this_property": ["r²SCAN single point with band energies, 26 runs (16 atoms, 384 k-points, spin-polarised): from 49 s (bands at 100 k-points) to 2.3 min (bands at 410 k-points) on 16 vCPUs (AMD EPYC), summing to 48 min.", "BoltzTraP2, band interpolation and Boltzmann transport, 4 runs (16 atoms): from 5 s (16 bands, 100 irreducible k-points) to 24 s (18 bands, 1,940 irreducible k-points) on 4 vCPUs (AMD EPYC), summing to 42 s.", "BoltzTraP2, band interpolation and Boltzmann transport (16 atoms, 18 bands, 5,336 irreducible k-points): 1.8 min on 32 vCPUs (AMD EPYC).", "Together these used 14 vCPU-hours."]}}